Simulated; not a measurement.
{"formula": "GaPaCl5", "space_group": "C2/c", "property": "orbital make-up of the electronic states", "method": {"name": "r²SCAN+rVV10, with Löwdin's projections of the states", "program": "our DFT code", "known_error": "In our tests on 61 crystals, our DFT code and VASP agreed within 0.05 eV on a centre and 1 point on a share nine times in ten, but another choice of orbitals often changes a share by 10 to 60% of itself, and typically moves a centre by 0.1 eV, or by 0.3 for an early metal's d and 0.7 for a metal's p."}, "notes": ["Our DFT code projects the states on free atoms' orbitals, made orthogonal by Löwdin's method, and our own script averages over energy, so counts and shares are approximate.", "A shell's centre is the mean energy of the middle 80% of its filled states, over all its element's atoms, and its marks are the means around their 10% and 90% points. Its count includes its share of the bonds, so a formally empty shell has one too.", "Energies are from the valence-band top, and states are counted down to −12 eV, or −17 for Ga 4s, Ga 4p, Pa 6d and Cl 3p. A shell may have gaps between its marks, so its centre is a mean and needn't be a level. Weight in a distant band can pull a mark far out, and the centre too.", "In reality the 5f states of Pa are much changed by spin–orbit coupling and by correlation, which are left out, so their figures are only a rough guide.", "The shares of the highest filled and the lowest empty state are means over any states that are degenerate with them. Those within 0.3 eV can differ, since a flatter band nearby can outweigh that state.", "The rest of the states lies in shells that aren't named, such as most elements' outer s, or in no orbital, as between the atoms. Most metals' empty p shells aren't projected on, so their neighbours' counts and shares take in part of that weight.", "The d shell of Pa is wide enough to take in part of the neighbours' states, so its weight in the filled states can be too high.", "The remaining notes are on the crystal's structure and ground state.", "Few compounds of Pa have been made, so a missing competing phase is likelier than usual.", "A partly filled 5f shell has several states in r²SCAN, and a calculation can end in one that is up to 0.1 eV per atom above the lowest, with another gap and another ranking of the magnetic orders.", "r²SCAN puts the filled 5f levels of protactinium too high and the empty ones too low, so the real gap may be much wider than r²SCAN's, as it was by 1.5 to 2 eV in our tests of three dioxides.", "With spin–orbit coupling a gap in r²SCAN+rVV10 is usually too narrow, so it needn't be nearer the real one than the gap without.", "r²SCAN+rVV10 can choose the wrong magnetic order, or give one to a crystal that really has none."], "caution": "The crystal's structure or ground state is in some doubt; see the notes after the results.", "values": {"filled_shells": {"Ga 4s": {"electrons_per_atom": 2.0, "centre_eV": -4.21, "lower_mark_eV": -6.3, "upper_mark_eV": -2.0}, "Ga 4p": {"electrons_per_atom": 0.7, "centre_eV": null, "lower_mark_eV": null, "upper_mark_eV": -3.6}, "Pa 6d": {"electrons_per_atom": 2.0, "centre_eV": null, "lower_mark_eV": null, "upper_mark_eV": -3.6}, "Pa 5f": {"electrons_per_atom": 1.8, "centre_eV": -1.52, "lower_mark_eV": -4.3, "upper_mark_eV": 0.0}, "Cl 3p": {"electrons_per_atom": 5.3, "centre_eV": -4.05, "lower_mark_eV": -5.5, "upper_mark_eV": -3.0}}, "shares_within_0.3_eV_of_the_valence_band_top_percent": {"Pa 5f": 100}, "shares_within_0.3_eV_of_the_conduction_band_bottom_percent": {"Pa 5f": 88, "Cl 3p": 7, "Ga 4p": 1, "Pa 6d": 1, "the rest": 3}, "shares_of_the_highest_filled_state_percent": {"Pa 5f": 100}, "shares_of_the_lowest_empty_state_percent": {"Pa 5f": 91, "Cl 3p": 6, "Ga 4p": 1, "the rest": 3}}, "structure": {"cell": {"a": 11.48, "b": 7.945, "c": 10.628, "beta": 114.47}, "sites": [["Ga", "4e", 0, 0.4912, 0.25], ["Pa", "4a", 0, 0, 0], ["Cl", "4e", 0, 0.0858, 0.25], ["Cl", "8f", 0.0906, 0.3025, 0.9974], ["Cl", "8f", 0.2281, 0.1213, 0.633]], "relaxed_in": "r²SCAN+rVV10", "starting_structure": "a calculated one from the Alexandria database"}, "ground_state": {"method": "r²SCAN+rVV10", "program": "our DFT code", "energy_above_hull_meV_per_atom": 126, "magnetic_order": "antiferromagnetic", "kind_of_order_is_decided_in_this_method": false}, "notes_on_the_results": {"notes": ["Part of Ga 4p lies far down, among the s bands, which pull its lower mark down to −15.9 eV, and can pull its centre too, which comes out at −6.21 eV, so neither is given as a value.", "Part of Pa 6d lies far down, among the s bands, which pull its lower mark down to −16.2 eV, and can pull its centre too, which comes out at −6.56 eV, so neither is given as a value.", "The remaining notes are on the crystal's structure and ground state.", "The crystal's relaxation moved far from the starting structure.", "The ground state's moments on protactinium are the spins alone, without the orbital moments that spin–orbit coupling brings. The real moments on protactinium, and their order, may be quite different, or they may vanish.", "The magnetic order is undecided, since the lowest states are too close to rank with confidence.", "The gap depends on the order: in r²SCAN+rVV10 and on the same k-points, another state, with a net moment of 1.0 μB per formula unit, has a gap that is 0.13 eV narrower."]}, "run_times": {"this_property": ["Our DFT code, r²SCAN+rVV10 single point with density of states (14 atoms, 4×4×4 k-mesh, 9×9×9 k-mesh for the density of states, spin-polarised): 3.5 min on 16 vCPUs (Intel Xeon)."]}}